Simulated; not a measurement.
{"formula": "Mn2Pd2PtAu2", "space_group": "C2/m", "property": "orbital make-up of the electronic states", "method": {"name": "r²SCAN, with Löwdin's projections of the states", "program": "our DFT code", "known_error": "In our tests on 61 crystals, our DFT code and VASP agreed within 0.05 eV on a centre and 1 point on a share nine times in ten, but another choice of orbitals often changes a share by 10 to 60% of itself, and typically moves a centre by 0.1 eV, or by 0.3 for an early metal's d and 0.7 for a metal's p."}, "notes": ["Our DFT code projects the states on free atoms' orbitals, made orthogonal by Löwdin's method, and our own script averages over energy, so counts and shares are approximate.", "A shell's centre is the mean energy of the middle 80% of its filled states, over all its element's atoms, and its marks are the means around their 10% and 90% points. Its count includes its share of the bonds, so a formally empty shell has one too.", "Energies are from the Fermi level, and states are counted down to −12 eV. A shell may have gaps between its marks, so its centre is a mean and needn't be a level. Weight in a distant band can pull a mark far out, and the centre too.", "Densities of states are of both spins, and are converged to about 5%, except beside narrow peaks and in dips. Those at the Fermi level are averaged over about 0.1 eV, so beside a steep edge they take in its tail.", "These states are calculated without spin–orbit coupling, which would split Au 5d and Pt 5d.", "The remaining notes are on the crystal's structure and ground state.", "r²SCAN can give a metal moments that are too large, or that the real one lacks, and can choose the wrong order."], "caution": "Some of these results are doubtful; see the notes after them.", "structure": {"cell": {"a": 8.658, "b": 4.012, "c": 6.414, "beta": 100.35}, "sites": [["Mn", "4i", 0.29, 0, 0.8567], ["Pd", "4i", 0.421, 0, 0.2675], ["Pt", "2a", 0, 0, 0], ["Au", "4i", 0.1405, 0, 0.4278]], "relaxed_in": "r²SCAN", "starting_structure": "a calculated one from the Alexandria database"}, "values": {"filled_shells": {"Mn 3d": {"electrons_per_atom": 5.4, "centre_eV": -3.42, "lower_mark_eV": -5.2, "upper_mark_eV": -1.6}, "Pd 4d": {"electrons_per_atom": 9.4, "centre_eV": -2.84, "lower_mark_eV": -5.3, "upper_mark_eV": -1.2}, "Pt 5d": {"electrons_per_atom": 9.2, "centre_eV": -3.18, "lower_mark_eV": -5.3, "upper_mark_eV": -1.1}, "Au 5d": {"electrons_per_atom": 9.7, "centre_eV": -4.67, "lower_mark_eV": -6.3, "upper_mark_eV": -2.2}}, "states_at_the_fermi_level_per_eV_per_atom": 0.35, "mean_states_per_eV_per_atom_in_ranges_from_the_fermi_level": {"−1.5 to 0 eV": 0.7, "−0.3 to 0 eV": 0.33, "0 to 0.3 eV": 0.35, "0 to 1.5 eV": 0.43}, "shares_at_the_fermi_level_percent": {"Pd 4d": 20, "Mn 3d": 14, "Pt 5d": 12, "Au 5d": 8, "the rest": 47}, "states_at_the_fermi_level_per_eV_per_atom_of_its_element": {"Mn 3d": 0.18, "Pd 4d": 0.24, "Pt 5d": 0.3, "Au 5d": 0.094}}, "ground_state": {"method": "r²SCAN", "program": "our DFT code", "energy_above_hull_meV_per_atom": 55, "magnetic_order": "antiferromagnetic"}, "notes_on_the_results": {"notes": ["Within 1.5 eV of the Fermi level the density of states, per eV and atom and averaged over about 0.1 eV, is highest (1.36) at −1.10 eV. Within 1.5 eV of the Fermi level it is lowest (0.24) at −0.35 eV.", "The rest of the states lies in shells that aren't named, such as most elements' outer s, or in no orbital, as between the atoms. At the Fermi level it is so large that the named shells are a poor description. Most metals' empty p shells aren't projected on, so their neighbours' counts and shares take in part of that weight.", "The remaining notes are on the crystal's structure and ground state.", "The crystal's relaxation moved far from the starting structure."]}, "run_times": {"this_property": ["Our DFT code, r²SCAN single point with density of states (14 atoms, 216 k-points, 1,408-point k-mesh for the density of states, spin-polarised): 3.4 min on 16 vCPUs (Intel Xeon)."]}}